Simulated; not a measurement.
{"material": "amorphous Al₇₀Mg₃₀ oxide", "family": "silicate glasses and oxynitrides", "design": {"base": "Al", "second": "Mg", "second_percent": 30, "third": null, "third_percent": 0, "fourth": null, "fourth_percent": 0, "nitrogen": 0}, "nominal_atomic_percent": {"Al": 29.79, "Mg": 12.77, "O": 57.45}, "method": "One cell of this glass, which learned potentials quenched from the melt and DFT then relaxed. One cell's values scatter about the glass's. Springs kept the hot anions from pairing. So fast a quench leaves more disorder than a real glass has, and the composition may really crystallise or unmix. VASP then calculated the cells in r²SCAN+rVV10 at one k-point, without spin. A cell counts as relaxed if no force is over 0.15 eV/Å. A learned potential proposes how the ions follow a strain or a field, and directions in which it slides are pinned. That can leave one cell's modulus a fifth too high. The moduli are Voigt's averages, an upper bound. Neighbours are counted within 1.32 times the cation's usual distance to its three nearest anions, and their means are over the cations. The mean bond length averages each kind of bond's median. The formation energy is from the elements' crystals and molecules, whose runs had their own cutoff and k-meshes, with no correction. The electrons' responses are plain r²SCAN's. The spectrum is of independent electrons on a finer mesh, with the empty bands raised by HSE06's shift. Tauc's line is fitted where α is 30,000 to 200,000 per cm, and no gap is given where it ends well below the cells' lowest transitions. The index is at 633 nm, from ε∞ in a finite field, with that spectrum's dispersion.", "check_against_measurements": {"summary": "Against measurements on dense films and bulk glasses of oxides and oxynitrides, this method's mean error, and its root-mean-square error in a change, were: density 1% low and 5% (45 cases); Young's modulus 18% low and 21% (29 cases); index 1% high and 3% (34 cases); dielectric constant κ 3% low and 37% (76 cases); Tauc gap 13% low and 23% (31 cases, and 1 with no value). Over amorphous materials of all sorts, they were 1% high and 2% for 50 bond lengths, and 1% high and 13% for 53 coordination numbers. No formation energy or thermal conductivity was compared.", "properties": {"density": {"bar": "met", "least_change_taken_as_resolved": "12%"}, "Young's modulus": {"bar": "missed, with an error in a change of 21% (23% among films), against a bar of 11% and 64% for predicting no change", "least_change_taken_as_resolved": "26%"}, "refractive index": {"bar": "missed, with an error in a change of 4.1% among films, against a bar of 3.5% and 19% for predicting no change", "least_change_taken_as_resolved": "7%"}, "dielectric constant κ": {"bar": "missed, with an error in a change of 37% (45% among films), against a bar of 15% and 90% for predicting no change", "least_change_taken_as_resolved": "45%"}, "Tauc gap": {"bar": "missed, with an error in a change of 23%, against a bar of 9% and 39% for predicting no change", "least_change_taken_as_resolved": "26%"}, "mean bond length": {"bar": "missed, with an error in a change of 2.7% among films, against a bar of 2% and 22% for predicting no change", "least_change_taken_as_resolved": "4%"}, "mean coordination number": {"bar": "missed, with an error in a change of 13% (15% among films), against a bar of 10% and 69% for predicting no change", "least_change_taken_as_resolved": "17%"}}}, "atoms_in_the_cell": {"Al": 30, "Mg": 13, "O": 58}, "density_g_per_cm3": 3.008, "youngs_modulus_gpa": 135.471, "mean_coordination": 4.605, "mean_bond_length_angstrom": 1.877, "formation_energy_ev_per_atom": -3.174, "bulk_modulus_gpa": 117.881, "shear_modulus_gpa": 51.767, "failures": [], "structure_from_the_learned_potential": {"cubic_cell_side_angstrom": 10.44, "positions_angstrom": {"Al": [[8.741, 5.288, 4.051], [9.154, 8.485, 4.827], [9.126, 5.565, 9.319], [7.97, 4.669, 6.998], [0.93, 2.502, 9.234], [4.301, 3.545, 0.97], [9.797, 10.296, 2.56], [9.816, 3.612, 1.278], [8.941, 0.848, 10.137], [5.291, 4.858, 6.222], [2.774, 4.936, 8.336], [7.05, 1.917, 5.66], [2.76, 2.647, 5.106], [1.746, 8.953, 1.21], [6.362, 0.508, 8.837], [6.711, 9.974, 3.72], [6.92, 7.022, 2.991], [6.963, 3.576, 2.755], [2.268, 0.596, 7.337], [1.224, 8.693, 6.6], [7.016, 7.932, 10.258], [3.181, 0.534, 10.252], [1.711, 1.734, 2.175], [7.093, 3.301, 10.166], [2.786, 5.687, 5.576], [1.633, 7.816, 9.303], [0.244, 4.108, 6.582], [3.864, 8.087, 6.028], [4.535, 8.505, 3.053], [9.844, 1.057, 7.123]], "Mg": [[4.872, 0.242, 6.303], [9.581, 2.472, 4.318], [9.484, 8.01, 1.084], [1.191, 4.359, 3.377], [6.671, 7.726, 6.145], [4.508, 8.798, 8.799], [8.93, 8.746, 8.214], [4.645, 1.372, 2.83], [1.642, 5.091, 0.424], [1.785, 7.924, 3.768], [4.025, 6.832, 0.779], [5.825, 5.488, 8.896], [4.194, 5.283, 3.282]], "O": [[8.681, 7.024, 3.904], [0.181, 2.615, 7.626], [6.398, 1.079, 7.204], [9.654, 5.163, 7.711], [5.494, 3.968, 10.221], [3.309, 1.568, 6.354], [1.03, 3.252, 5.049], [8.517, 7.202, 9.552], [1.209, 3.399, 1.662], [9.729, 4.336, 2.985], [1.843, 4.826, 6.854], [2.052, 3.801, 9.435], [4.394, 4.857, 7.751], [7.058, 9.369, 9.264], [6.349, 8.291, 4.197], [7.947, 3.504, 1.257], [5.919, 0.785, 4.692], [7.564, 7.687, 1.482], [9.134, 4.452, 5.541], [0.414, 8.382, 5.08], [0.436, 8.895, 2.507], [9.126, 10.1, 0.943], [6.727, 5.946, 6.952], [8.785, 1.579, 5.904], [3.842, 4.107, 5.095], [0.767, 0.112, 6.573], [5.445, 7.209, 9.848], [7.673, 4.479, 8.965], [5.253, 3.329, 2.494], [10.078, 5.039, 0.226], [2.352, 7.239, 6.337], [4.679, 0.271, 9.3], [7.31, 1.594, 9.897], [0.8, 7.643, 0.379], [10.014, 2.273, 10.393], [1.899, 0.281, 1.157], [4.542, 6.383, 5.451], [2.194, 5.903, 3.912], [3.678, 1.91, 0.925], [2.617, 6.351, 9.395], [0.463, 8.205, 8.104], [6.63, 3.608, 6.243], [2.018, 1.123, 8.997], [8.376, 8.555, 6.364], [0.062, 1.397, 2.908], [3.556, 8.851, 4.483], [9.329, 0.247, 8.562], [3.409, 5.02, 1.381], [8.512, 9.839, 3.723], [7.068, 5.226, 3.426], [7.632, 2.511, 3.905], [2.911, 9.41, 7.191], [5.412, 9.978, 2.464], [5.237, 8.719, 6.924], [2.808, 9.022, 9.974], [5.169, 6.88, 2.496], [3.048, 8.138, 2.055], [2.861, 1.891, 3.522]]}}, "structure_relaxed_by_dft": {"cubic_cell_side_angstrom": 10.426, "positions_angstrom": {"Al": [[8.726, 5.286, 4.051], [9.153, 8.476, 4.824], [9.121, 5.564, 9.305], [7.964, 4.658, 6.992], [0.925, 2.498, 9.225], [4.288, 3.538, 0.964], [9.783, 10.283, 2.552], [9.798, 3.61, 1.278], [8.925, 0.85, 10.123], [5.291, 4.845, 6.208], [2.772, 4.927, 8.327], [7.037, 1.913, 5.645], [2.75, 2.64, 5.1], [1.74, 8.943, 1.206], [6.35, 0.509, 8.82], [6.704, 9.968, 3.708], [6.911, 7.01, 2.99], [6.949, 3.569, 2.752], [2.258, 0.594, 7.327], [1.232, 8.671, 6.594], [7.004, 7.928, 10.246], [3.171, 0.531, 10.234], [1.709, 1.735, 2.167], [7.08, 3.303, 10.148], [2.795, 5.674, 5.576], [1.634, 7.802, 9.29], [0.243, 4.101, 6.576], [3.87, 8.072, 6.016], [4.533, 8.493, 3.045], [9.831, 1.051, 7.109]], "Mg": [[4.858, 0.244, 6.299], [9.56, 2.469, 4.31], [9.467, 7.993, 1.085], [1.184, 4.359, 3.382], [6.67, 7.714, 6.137], [4.502, 8.784, 8.787], [8.919, 8.733, 8.207], [4.635, 1.37, 2.824], [1.641, 5.081, 0.432], [1.791, 7.915, 3.755], [4.018, 6.818, 0.781], [5.819, 5.486, 8.876], [4.197, 5.27, 3.277]], "O": [[8.661, 7.02, 3.906], [0.18, 2.608, 7.617], [6.386, 1.078, 7.188], [9.652, 5.159, 7.701], [5.48, 3.971, 10.203], [3.301, 1.565, 6.347], [1.021, 3.244, 5.043], [8.498, 7.195, 9.536], [1.209, 3.4, 1.665], [9.709, 4.334, 2.982], [1.843, 4.812, 6.844], [2.046, 3.798, 9.428], [4.389, 4.86, 7.733], [7.043, 9.359, 9.251], [6.336, 8.286, 4.185], [7.931, 3.499, 1.255], [5.898, 0.784, 4.683], [7.551, 7.668, 1.479], [9.121, 4.442, 5.536], [0.426, 8.349, 5.078], [0.431, 8.879, 2.506], [9.112, 10.081, 0.938], [6.724, 5.94, 6.948], [8.77, 1.582, 5.898], [3.837, 4.096, 5.087], [0.762, 0.103, 6.556], [5.435, 7.203, 9.837], [7.671, 4.472, 8.95], [5.239, 3.327, 2.49], [10.067, 5.04, 0.232], [2.37, 7.22, 6.35], [4.666, 0.274, 9.278], [7.301, 1.597, 9.873], [0.796, 7.634, 0.38], [10.002, 2.27, 10.388], [1.886, 0.28, 1.155], [4.553, 6.371, 5.433], [2.195, 5.897, 3.911], [3.663, 1.905, 0.921], [2.624, 6.342, 9.389], [0.458, 8.194, 8.097], [6.624, 3.603, 6.226], [2.006, 1.12, 8.984], [8.369, 8.554, 6.358], [0.058, 1.4, 2.901], [3.555, 8.839, 4.474], [9.321, 0.245, 8.551], [3.404, 5.013, 1.384], [8.505, 9.823, 3.721], [7.051, 5.218, 3.426], [7.616, 2.489, 3.889], [2.913, 9.402, 7.177], [5.408, 9.968, 2.448], [5.237, 8.704, 6.921], [2.804, 9.013, 9.965], [5.162, 6.867, 2.49], [3.044, 8.129, 2.051], [2.856, 1.886, 3.517]]}}, "run_times": ["melt and quench on the learned potential PET-MAD-S 1.6 (with VASP's single points, to correct its pressure), 6 runs (99 to 101 atoms): 5,243 to 6,718 s each on 4 vCPUs (AMD EPYC, Intel Xeon).", "r²SCAN+rVV10 relaxation in VASP, 6 runs (99 to 101 atoms): 217 to 277 s each on 16 vCPUs (AMD EPYC).", "r²SCAN response to a field in VASP, 4 runs (101 atoms): 596 to 1,041 s each on 16 vCPUs (AMD EPYC).", "r²SCAN+rVV10 force constants in VASP, 4 runs (101 atoms): 514 to 866 s each on 16 vCPUs (AMD EPYC).", "r²SCAN+rVV10 elastic constants in VASP, 6 runs (99 to 101 atoms): 547 to 1,217 s each on 16 vCPUs (AMD EPYC, Intel Xeon).", "HSE06 levels in VASP, 4 runs (101 atoms): 83 to 197 s each on 16 vCPUs (AMD EPYC, Intel Xeon).", "r²SCAN optical spectrum in VASP, 4 runs (101 atoms): 398 to 662 s each on 16 vCPUs (AMD EPYC)."]}